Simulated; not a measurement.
{"formula": "YNiZnGa2", "space_group": "I-4m2", "property": "Bader charges", "method": {"name": "r²SCAN, with Bader's analysis of the density", "program": "our DFT code", "known_error": "In our tests on over 100 crystals, our DFT code's and VASP's mean charges of an element differed by 0.01 e in the median, and by about 0.3 e at most, in perchlorates, where our DFT code's match a calculation with all the electrons."}, "notes": ["A Bader charge is not an oxidation state: in a salt it's usually smaller, and in an alloy it also counts how the atoms share the space.", "Our own script averages the atoms' charges, and gives any maximum of the density on a bond between two like atoms of a non-metal or metalloid to those atoms.", "Electrons between the atoms, as in an electride, count as an atom's unless the density has a maximum there."], "structure": {"cell": {"a": 4.089, "c": 10.158}, "sites": [["Y", "2a", 0, 0, 0], ["Ni", "2c", 0, 0.5, 0.25], ["Zn", "2d", 0, 0.5, 0.75], ["Ga", "4e", 0, 0, 0.3783]], "relaxed_in": "r²SCAN", "starting_structure": "a calculated one from the Alexandria database"}, "values": {"mean_charges_e": {"Y": 1.71, "Ni": -0.55, "Zn": -0.17, "Ga": -0.49}, "mean_basin_volumes_Å3": {"Y": 16.1, "Ni": 16.3, "Zn": 15.6, "Ga": 18.5}}, "ground_state": {"method": "r²SCAN", "program": "our DFT code", "energy_above_hull_meV_per_atom": 64, "magnetic_order": "none"}, "run_times": {"this_property": ["Our DFT code, r²SCAN single point with Bader charges (5 atoms, 1,125 k-points): 25 s on 4 vCPUs (AMD EPYC)."]}}